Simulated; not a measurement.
{"formula": "RuSbO4", "space_group": "P2_1/c", "property": "altermagnetism and spin splitting", "method": {"name": "r²SCAN", "program": "dft", "known_error": "Its classing of a given order agreed with a second analysis for all 137 antiferromagnets in our tests, so it is as sure as the calculated order and structure."}, "notes": ["In the calculated order, spins are opposed in all of the Ru–Ru pairs at 3.64 Å and in none at 4.65 Å. The real crystal's pattern can be another.", "The values leave out spin–orbit coupling.", "The remaining notes are on the crystal's structure and ground state.", "The magnetic orders were compared without spin–orbit coupling, which is strong on Ru, and can change which is lowest.", "r²SCAN can choose the wrong magnetic order, or give one to a crystal that really has none."], "caution": "The crystal's structure or ground state is in some doubt; see the notes after the results.", "values": {"is_altermagnet": false, "largest_spin_moment_within_a_sphere_μB": 0.57, "best_other_order_less_best_altermagnet_meV_per_magnetic_atom": -1.4}, "structure": {"cell": {"a": 5.576, "b": 4.647, "c": 5.612, "beta": 111.58}, "sites": [["Ru", "2a", 0, 0, 0], ["Sb", "2d", 0.5, 0, 0.5], ["O", "4e", 0.156, 0.1913, 0.3517], ["O", "4e", 0.3519, 0.6979, 0.6616]], "relaxed_in": "r²SCAN", "starting_structure": "a calculated one from the Alexandria database"}, "ground_state": {"method": "r²SCAN", "program": "dft", "energy_above_hull_meV_per_atom": 0, "magnetic_order": "antiferromagnetic"}, "notes_on_the_results": {"notes": ["It isn't an altermagnet, since a translation takes one spin's atoms to the other's, which makes the two spins' bands the same at every k-point. Of the orders that were searched, the best altermagnet lies 1.4 meV per Ru higher. That compares the best order of each sort on the structure and k-points of the search's rougher runs, and so leaves out what each gains by relaxing.", "The remaining notes are on the crystal's structure and ground state.", "Without a U, the gap in r²SCAN of a compound with moments on an open d shell can be several times too narrow."]}}